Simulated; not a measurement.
{"formula": "Li2TiGeO5", "space_group": "P4/nmm", "property": "relaxed structure and formation energy", "method": {"name": "r²SCAN", "program": "dft", "known_error": "On oxides and halides in our tests, it missed measured formation enthalpies by 0.07 eV per atom and volumes by 1% on average. Its competing phases and elements may have used any of our builds. Put on one zero, their energies agreed within 0.13 meV per atom in nine of ten, but about one magnetic run in fifty ended in another state."}, "notes": ["The hull is built from a list of measured and predicted phases of these elements, in the same method. Most of those were relaxed by a learned potential and then loosely by DFT, which in a few left the potential's cell as it was.", "In our tests the cohesive energies of 22 transition metals missed by 0.4 eV per atom on average, and a compound carries its elements' errors in proportion.", "A label such as O1 counts that element's sites, in the structure's order.", "The formation energy is relative to bcc Li, ω-Ti (lower in r²SCAN than its usual form), diamond Ge and O₂ molecules.", "Our list of phases has no other structure of this formula, so none was compared.", "In a wide-gap oxide of Ti, V, Nb, Ta, Mo or W, the gap in r²SCAN is typically 0 to 15% below the measured edge of absorption, by our tests."], "caution": "Some of these results are doubtful; see the notes after them.", "values": {"formation_energy_eV_per_atom": -2.53, "energy_above_hull_meV_per_atom": 1, "cohesive_energy_eV_per_atom": 5.41, "band_gap_eV": 4.11, "gap_is_direct": false, "least_direct_gap_eV": 4.34, "density_g_per_cm3": 3.68, "volume_Å3_per_atom": 10.73, "magnetic_order": "none", "dimensions_of_bonding": 3, "is_polar": false, "nearest_neighbours_Å": {"Ti–O": 1.7, "Ge–O": 1.75, "Li–O": 2.04}, "neighbours": {"Li": "6 O (4 at 2.04 and 2 at 2.54 Å) [LiO₆ octahedron, uneven bonds, angles 77 to 103°]", "Ti": "5 O (1 at 1.70 and 4 at 1.97 Å) [TiO₅ square pyramid]", "Ge": "4 O at 1.75 Å [GeO₄ tetrahedron]", "O1": "1 Ti at 1.70 Å and 4 Li at 2.54 Å", "O2": "1 Ge at 1.75 Å, 1 Ti at 1.97 Å and 2 Li at 2.04 Å"}, "shortest_distances_of_other_pairs_Å": {"Li–Ti": 2.91, "Li–Ge": 3.22, "Li–Li": 3.3, "Ti–Ge": 3.34}, "lowest_mixture_of_other_formulas": [{"formula": "Li2GeO3", "space_group": "C2/c", "share_of_atoms": 0.667, "formation_energy_eV_per_atom": -2.133, "structure_is_by_analogy": true}, {"formula": "TiO2", "space_group": "I4_1/amd", "share_of_atoms": 0.333, "formation_energy_eV_per_atom": -3.326, "structure_is_from": "the Materials Project"}], "energy_above_that_mixture_meV_per_atom": 1}, "structure": {"origin_choice": 2, "cell": {"a": 6.603, "c": 4.432}, "sites": [["Li", "4d", 0, 0, 0], ["Ti", "2c", 0.25, 0.25, 0.3914], ["Ge", "2b", 0.75, 0.25, 0.5], ["O", "2c", 0.25, 0.25, 0.7756], ["O", "8i", 0.25, 0.5367, 0.2662]], "relaxed_in": "r²SCAN", "before_relaxation": {"source": "a calculated one from the Materials Project", "space_group": "P4/nmm", "origin_choice": 2, "cell": {"a": 6.659, "c": 4.553}, "sites": [["Li", "4d", 0, 0, 0], ["Ti", "2c", 0.25, 0.25, 0.3956], ["Ge", "2b", 0.75, 0.25, 0.5], ["O", "2c", 0.25, 0.25, 0.7726], ["O", "8i", 0.25, 0.5364, 0.2685]]}}, "notes_on_the_results": {"notes": ["A learned potential took the relaxation's first steps, and DFT finished it. Its relaxation looked for no distortion of lower symmetry, except any that an order of spins or orbitals brings. A separate calculation of its harmonic phonons, in the same method, gave an imaginary mode. That may mean that the crystal would distort at 0 K. These values are for the structure as given.", "Through its 6 O, Li shares edges with 4 Li and 2 Ti, and corners with 2 Li (Li–O–Li 134°), 2 Ti and 4 Ge. Through its 5 O, Ti shares edges with 4 Li, and corners with 4 Li and 4 Ge. Through its 4 O, Ge shares corners with 8 Li and 4 Ti.", "The Li₂GeO₃ in the mixture lies 5 meV per atom below a measured form, which is in space group Cmc2_1 (COD 8103600).", "The TiO₂ in the mixture lies 14 meV per atom below its usual form, which is in space group P4_2/mnm (COD 9001681).", "The relaxed crystal is itself among the listed phases, one from the Materials Project, and the Materials Project or the COD lists a sample in its space group.", "No moments survive from a start with parallel spins.", "The band gap is indirect, from Γ to M. The least direct gap lies at Γ."]}, "run_times": {"relaxation_and_ground_state": ["r²SCAN single point, 2 runs (18 atoms): 12 s (192 k-points) and 15 s (48 k-points, spin-polarised) on 4 vCPUs (Intel Xeon).", "r²SCAN relaxation (18 atoms, 48 k-points, 5 steps): 12 s on 4 vCPUs (Intel Xeon).", "r²SCAN single point with band energies, 3 runs (18 atoms, 48 k-points): from 6 s (bands at 6 k-points) to 14 s (bands at 60 k-points) on 4 vCPUs (Intel Xeon), summing to 29 s.", "Together these used 4.5 vCPU-minutes."]}}